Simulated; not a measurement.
{"guest": "Cl", "face": "IrAl(110)", "about": "Cl in place of Ir, from the face inwards. That bears on whether it gathers at the face of a growing film of IrAl, or is buried in it. The face was cut from the crystal with a = 3.01 Å, with Al and Ir outermost.", "method": "Plane-wave PAW DFT in VASP 6.6.1, with its usual datasets at 450 eV. rev-vdW-DF2 made the structures, from the proposals of the learned potential PET-MAD. RPBE, BEEF-vdW and r²SCAN+rVV10 are single points on those, with all lengths scaled to each one's own lattice. The face is an ideal one, in a small cell with no other defect, and energies are electronic unless they say otherwise. The slab is Al24Ir24, 10.8 Å thick with its lowest 16 atoms held, in a cell of 0.51 nm² by 24.1 Å. Its k-mesh is 3×3 for structures and 5×5 for energies, which are extrapolated from a Gaussian smearing of 0.2 eV, and have a dipole correction. The slab's runs have no spin, and each state was tested for a magnet from one start in rev-vdW-DF2. Against rev-vdW-DF2's, lengths are +0.8% in RPBE, +0.5% in BEEF-vdW, -0.5% in r²SCAN+rVV10. The guest is counted from HCl less ½ H2, in the gas, and the atom that it replaces from solid Ir, which needn't be in equilibrium with this compound.", "search": "One Ir atom was replaced in each of 3 of its planes. At each site, PET-MAD relaxed 32 starts up to 1.5 Å off the site, and DFT the lowest one or two that stayed within 2.4 Å of it and left the other atoms on theirs. Any structure in which whole planes of the film had slid was set aside, even if lower, since these values are for the unfaulted film. The guest may be lower between the atoms, on top of the face, or where a neighbour has filled the site, none of which is sought here, and nor is any barrier.", "known_errors": ["Our check against measurements, mostly quoted ones, had only lone atoms in pure metals, with no halogen and only two on a lattice site. It added the interstitials' zero-point energies. For the deepest H's energy against the enthalpy of solution in the bulk, in 14 cases (H), rev-vdW-DF2 was off by a mean 0.11 eV (24% of their mean size), and by 21% in the changes between them, which met our mark. The first figure is 42% in RPBE, 52% in BEEF-vdW and 23% in r²SCAN+rVV10. For the face's state against the deepest, beside the enthalpy of segregation, in 15 cases (C, S, Si and H), rev-vdW-DF2 was off by a mean 0.29 eV (23% of their mean size), and by 56% in the changes between them, which missed our mark. The first figure is 25% in RPBE, 25% in BEEF-vdW and 30% in r²SCAN+rVV10. Those on a lattice site were off by 0.70 eV (50%) and 0.75 eV (79%), against measurements that we had marked beforehand as weak.", "In random samples, the differences between a case's states and tops moved by a mean 0.01 eV (1% of their mean size) and at most 0.10 eV, in 174 cases, with two more k-points each way in rev-vdW-DF2. Lone atoms' formation energies then moved by a mean 0.01 eV (1% of their mean size) and at most 0.14 eV, in 171 cases. The Bader charges' grid wasn't tested.", "Our DFT code, a second code with its own datasets, differed on the energies between states and tops by a mean 0.02 eV (1% of their mean size) and at most 0.14 eV, in 122 cases, and in r²SCAN+rVV10 by a mean 0.02 eV (1% of their mean size) and at most 0.15 eV, in 122 cases. It didn't repeat the formation energies.", "On lattice sites, a larger slab moved those differences in rev-vdW-DF2 by a mean 0.11 eV (13% of their mean size) and at most 0.53 eV, in 18 cases, and the formation energies by a mean 0.09 eV (5% of their mean size) and at most 0.59 eV, in 20 cases.", "Between the atoms, a larger slab moved those differences in rev-vdW-DF2 by a mean 0.08 eV (4% of their mean size) and at most 0.37 eV, in 9 cases, and the formation energies by a mean 0.05 eV (4% of their mean size) and at most 0.20 eV, in 9 cases.", "With three times the starts, on the same potential, 1 of 119 states and 1 of 15 tops were new or over 0.05 eV lower."], "sites": [{"site_under_the_outermost_atoms_Å": 0.3, "outcome": "No minimum was found with the guest on that site. DFT's starts ended 2 with the guest over 2.4 Å from the site."}, {"site_under_the_outermost_atoms_Å": 2.3, "the_guest_lies": "beside or over the vacancy, rather than in it", "formation_energy_eV": {"rev-vdW-DF2": 4.01, "RPBE": 4.74, "BEEF-vdW": 4.52, "r²SCAN+rVV10": 4.7, "range": "0.73 eV, 16% of their mean size", "signs": "agree"}, "energy_over_that_at_4.4_Å_eV": {"rev-vdW-DF2": -1.1, "RPBE": -1.01, "BEEF-vdW": -1.0, "r²SCAN+rVV10": -1.18, "range": "0.18 eV, 17% of their mean size", "signs": "agree"}, "in_rev-vdW-DF2": {"move_off_the_site_Å": 1.0, "height_over_the_clean_face's_outermost_atoms_Å": -1.35, "nearest_neighbours_Å": {"Al": [2.45, 2.45, 2.76, 2.76, 2.76, 2.76], "Ir": [2.48, 2.48]}, "bader_charge_e": -0.89, "largest_move_of_a_film_atom_Å": 0.44, "it_and_its_neighbours_Å": "Cl 0.00 0.00 -1.35; Al -1.44 1.03 0.34; Al 1.45 -1.02 0.34; Ir -1.27 -1.79 -0.21; Ir 1.27 1.79 -0.20; Al -2.45 -0.86 -2.27; Al 0.01 -2.60 -2.27; Al -0.01 2.60 -2.27; Al 2.46 0.86 -2.27"}}, {"site_under_the_outermost_atoms_Å": 4.4, "the_guest_lies": "in the site", "formation_energy_eV": {"rev-vdW-DF2": 5.11, "RPBE": 5.75, "BEEF-vdW": 5.51, "r²SCAN+rVV10": 5.88, "range": "0.77 eV, 14% of their mean size", "signs": "agree"}, "in_rev-vdW-DF2": {"move_off_the_site_Å": 0.61, "height_over_the_clean_face's_outermost_atoms_Å": -4.16, "nearest_neighbours_Å": {"Al": [2.37, 2.43, 2.43, 2.6, 2.87], "Ir": [2.54]}, "bader_charge_e": -0.99, "largest_move_of_a_film_atom_Å": 0.23, "it_and_its_neighbours_Å": "Cl 0.00 0.00 -4.16; Al -0.83 0.59 -2.03; Al 0.52 2.36 -4.37; Al -2.06 -1.28 -4.37; Ir -2.07 1.46 -4.40; Al -0.77 0.55 -6.59; Al 1.71 -1.21 -2.19"}}], "doubts": ["Some of these results are doubtful; see the notes after them."], "notes_on_the_results": {"doubts": ["The state at 2.3 Å isn't the lowest that was found. A structure with the guest over 2.4 Å from the site lies 3.41 eV lower, in rev-vdW-DF2 on the structures' mesh, and such structures weren't sought for themselves."]}, "run_times": ["rev-vdW-DF2 single points on a crystal at several volumes in VASP, 2 runs (1 to 2 atoms): 359 to 395 s each on 16 vCPUs (AMD EPYC).", "RPBE single points on a crystal at several volumes in VASP, 2 runs (1 to 2 atoms): 24 to 35 s each on 16 vCPUs (AMD EPYC).", "BEEF-vdW single points on a crystal at several volumes in VASP, 2 runs (1 to 2 atoms): 226 to 438 s each on 16 vCPUs (AMD EPYC, Intel Xeon).", "r²SCAN+rVV10 single points on a crystal at several volumes in VASP, 2 runs (1 to 2 atoms): 80 to 107 s each on 16 vCPUs (AMD EPYC).", "a search with the learned potential PET-MAD, 4 runs (48 atoms): 39 to 74 s each on 16 vCPUs (AMD EPYC, Intel Xeon).", "rev-vdW-DF2 relaxation of a slab in VASP, with the learned potential PET-MAD choosing the steps, 9 runs (48 atoms): 345 to 839 s each on 16 vCPUs (AMD EPYC, Intel Xeon).", "rev-vdW-DF2 single point on a slab in VASP, with Bader's charges by critic2, 5 runs (48 atoms): 272 to 407 s each on 16 vCPUs (AMD EPYC).", "RPBE, BEEF-vdW and r²SCAN+rVV10 single points on a slab in VASP, 3 runs (48 atoms): 1,228 to 1,588 s each on 16 vCPUs (AMD EPYC, Intel Xeon).", "rev-vdW-DF2 test for spin in VASP, 3 runs (48 atoms): 559 to 998 s each on 16 vCPUs (AMD EPYC).", "rev-vdW-DF2 relaxation of a molecule, and its single points in four functionals, in VASP, 2 runs (2 atoms): 132 to 182 s each on 16 vCPUs (AMD EPYC)."]}